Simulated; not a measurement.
{"formula": "DyPSeS3", "space_group": "P-1", "property": "refractive index and optical absorption", "method": {"name": "r²SCAN+rVV10 by independent particles, moved to HSE06's gap, without excitons, local fields, phonons or spin–orbit coupling", "program": "our DFT code", "known_error": "We have no test with 4f electrons held in the core, and in our tests on 54 other crystals with direct gaps over 1.2 eV, it missed the refractive index measured below the gap by 3% on average."}, "notes": ["Local fields would lower the index and the absorption most for light polarised perpendicular to its layers. In our tests on four layered semiconductors, that index less the one within the layers was 0.2 to 0.6 too high, so a large birefringence may be half the real one, and a small one many times too small or of the wrong sign. The 4f electrons of Dy are held in the core, so every transition from or to them is missing, and the real crystal can absorb light below these onsets.", "The onsets share the error of HSE06's gap. In our tests on six semiconductors with 4f electrons in the core, HSE06's gap was narrower than the measured one, mostly an edge of absorption, by 0.35 eV on average and by up to 0.6.", "Coordinates of k are in the reciprocal axes of the conventional cell.", "The remaining notes are on the crystal's structure and ground state.", "Dy is calculated as trivalent, with its 4f electrons held in the core, so their moment and levels are left out. Its PAW file is pslibrary's, regenerated with an added f projector that was set by agreement with VASP.", "The gap in r²SCAN+rVV10 is usually too narrow, but the 4f levels that are left out, above all Pr's and Tb's, can really lie inside a wide gap, and make the real one narrower still."], "values": {"refractive_index_at_long_wavelengths": 2.35, "electronic_permittivity": 5.53, "refractive_index_at_589_nm": 2.47, "refractive_index_at_589_nm_by_polarisation": {"at 23° from c": 2.35, "at 32° from b": 2.5, "at 18° from a": 2.56}, "birefringence_at_long_wavelengths": 0.176, "birefringence_at_589_nm": 0.212, "abbe_number": 15, "onset_of_direct_absorption_at_1_per_μm_eV": 2.97, "onset_above_band_gap_eV": 0.3, "onset_of_direct_absorption_at_10_per_μm_eV": 3.75, "direct_absorption_at_589_nm_per_μm": 0, "efficiency_of_an_ideal_solar_cell_0.5_μm_thick_by_direct_absorption_percent": 4.1}, "structure": {"cell": {"a": 6.445, "b": 6.676, "c": 6.895, "alpha": 85.75, "beta": 87.97, "gamma": 82.94}, "sites": [["Dy", "2i", 0.2099, 0.2005, 0.0648], ["P", "2i", 0.305, 0.7676, 0.7965], ["Se", "2i", 0.1131, 0.5225, 0.7507], ["S", "2i", 0.0916, 0.0202, 0.7403], ["S", "2i", 0.3838, 0.7725, 0.0845], ["S", "2i", 0.4387, 0.2488, 0.3764]], "relaxed_in": "r²SCAN+rVV10", "starting_structure": "a calculated one from the Open Quantum Materials Database"}, "ground_state": {"method": "r²SCAN+rVV10", "program": "our DFT code", "energy_above_hull_meV_per_atom": 14, "magnetic_order_without_4f_moments": "none"}, "notes_on_the_results": {"notes": ["Every transition is moved up by 0.64 eV, which makes the least direct gap 2.92 eV, as in HSE06. The band gap in HSE06 is 2.67 eV, and without phonons nothing is absorbed between the two.", "The transition across r²SCAN+rVV10's least direct gap, at a point near k = (−0.37, 0.01, 0.18), is weak: its Kane energy 2|p|²/m is 0.01 eV, as a mean over polarisations. The first transition at that point whose mean Kane energy is 1 eV or more lies 1.05 eV higher.", "Some polarisation reaches 1 per μm at 2.93 eV, and at 3.33 eV all of them do, a spread of 0.40 eV. The first polarisation lies at 49° from a and the last at 42° from c, 86° apart.", "Up to 10 eV, the mean ε₂, smoothed by 0.1 eV, has a peak of 8.5 at 7.5 eV.", "Sunlight (AM1.5G) offers 4.3 mA/cm² above the band gap of 2.67 eV, of which a film 500 nm thick on a mirror, with no reflection at its front, absorbs 1.9 by direct transitions. With only the radiative loss of a perfect absorber with that gap, a film's efficiency would be 4.1%."]}, "run_times": {"this_property": ["Our DFT code, HSE06 single point with band energies (12 atoms, 36 k-points, bands at 7 k-points): 3.0 min on 16 vCPUs (Intel Xeon).", "Our DFT code, r²SCAN+rVV10 single point with independent-particle optics (12 atoms, 60 k-points, 114 bands, k·p interpolation between the k-points): 27 s on 16 vCPUs (Intel Xeon).", "Our DFT code, r²SCAN+rVV10 single point with independent-particle optics (12 atoms, 60 k-points, 1 k-point for the optics, 32 empty bands): 14 s on 16 vCPUs (Intel Xeon).", "Together these used 59 vCPU-minutes."]}}